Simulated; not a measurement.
{"formula": "Cd3(SeO3)2Cl2", "space_group": "C2/m", "property": "Bader charges", "method": {"name": "r²SCAN, with Bader's analysis of the density", "program": "our DFT code", "known_error": "In our tests on over 100 crystals, our DFT code's and VASP's mean charges of an element differed by 0.01 e in the median, and by about 0.3 e at most, in perchlorates, where our DFT code's match a calculation with all the electrons."}, "notes": ["A Bader charge is not an oxidation state: in a salt it's usually smaller, and in an alloy it also counts how the atoms share the space.", "Our own script averages the atoms' charges, and gives any maximum of the density on a bond between two like atoms of a non-metal or metalloid to those atoms.", "The remaining notes are on the crystal's structure and ground state.", "The gap in r²SCAN is typically 20 to 30% too narrow, by our tests."], "values": {"mean_charges_e": {"Cd": 1.37, "Se": 2.05, "Cl": -0.68, "O": -1.14}, "mean_basin_volumes_Å3": {"Cd": 15.8, "Se": 15.7, "Cl": 30.1, "O": 14.5}}, "structure": {"cell": {"a": 9.851, "b": 6.902, "c": 7.637, "beta": 119.39}, "sites": [["Cd", "2a", 0, 0, 0], ["Cd", "4i", 0.4718, 0, 0.2271], ["Se", "4i", 0.148, 0, 0.73], ["Cl", "4i", 0.2911, 0, 0.3892], ["O", "4i", 0.3443, 0, 0.8784], ["O", "8j", 0.0861, 0.1796, 0.8298]], "relaxed_in": "r²SCAN", "starting_structure": "a calculated one from the Open Quantum Materials Database"}, "ground_state": {"method": "r²SCAN", "program": "our DFT code", "energy_above_hull_meV_per_atom": 23, "magnetic_order": "none"}, "run_times": {"this_property": ["Our DFT code, r²SCAN single point with Bader charges (13 atoms, 180 k-points): 33 s on 4 vCPUs (Intel Xeon)."]}}